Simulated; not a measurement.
{"formula": "C24H24N10O2Pd", "space_group": "P-1", "property": "electric field gradients and quadrupole couplings", "method": {"name": "r²SCAN+rVV10", "program": "dft", "known_error": "In our tests on 74 crystals, 83 quadrupole couplings of various elements lay typically 10% from the measured ones, and within 25% four times in five, though small ones can be far off."}, "notes": ["The gradients are for atoms at rest. Vzz is the tensor's principal value of largest size. A coupling is the size of eQVzz/h, for the isotope's tabulated quadrupole moment Q (Stone, IAEA, INDC(NDS)-0833, 2021). A site's number counts its element's sites in the structure's order.", "Our tests had no ²H, and no ¹⁴N in a molecule. Where water or a CH₃, NH₃ or NH₄ group turns, a measured coupling is an average, and can be far smaller."], "caution": "Some of these results are doubtful; see the notes after them.", "values": {"sites": {"Pd": {"Vzz_1e21_V_per_m2": null}, "C1": {"Vzz_1e21_V_per_m2": 2.88, "asymmetry": 0.64}, "C2": {"Vzz_1e21_V_per_m2": 2.73, "asymmetry": 0.16}, "C3": {"Vzz_1e21_V_per_m2": 2.67, "asymmetry": 0.37}, "C4": {"Vzz_1e21_V_per_m2": 2.81, "asymmetry": 0.2}, "C5": {"Vzz_1e21_V_per_m2": 3.18, "asymmetry": 0.63}, "C6": {"Vzz_1e21_V_per_m2": 2.91, "asymmetry": 0.66}, "C7": {"Vzz_1e21_V_per_m2": 3.89, "asymmetry": 0.09}, "C8": {"Vzz_1e21_V_per_m2": 3.1, "asymmetry": 0.05}, "C9": {"Vzz_1e21_V_per_m2": 2.84, "asymmetry": 0.19}, "C10": {"Vzz_1e21_V_per_m2": 4.1, "asymmetry": 0.09}, "C11": {"Vzz_1e21_V_per_m2": 2.53, "asymmetry": 0.45}, "C12": {"Vzz_1e21_V_per_m2": 3.03, "asymmetry": 0.61}, "O": {"Vzz_1e21_V_per_m2": -12.8, "asymmetry": 0.83, "isotope": "17O", "quadrupole_coupling_size_MHz": 7.9, "highest_NQR_line_MHz": 2.15}, "N1": {"Vzz_1e21_V_per_m2": 2.7, "asymmetry": 0.14, "Vzz_axis": "at 40° to the line to its nearest atom, an H", "isotope": "14N", "quadrupole_coupling_size_MHz": 1.33, "highest_NQR_line_MHz": 1.05}, "N2": {"Vzz_1e21_V_per_m2": -8.79, "asymmetry": 0.27, "Vzz_axis": "at 59° to its shortest bond (to C)", "isotope": "14N", "quadrupole_coupling_size_MHz": 4.35, "highest_NQR_line_MHz": 3.55}, "N3": {"Vzz_1e21_V_per_m2": 2.93, "asymmetry": 0.18, "Vzz_axis": "at 39° to the line to its nearest atom, an H", "isotope": "14N", "quadrupole_coupling_size_MHz": 1.45, "highest_NQR_line_MHz": 1.15}, "N4": {"Vzz_1e21_V_per_m2": -7.69, "asymmetry": 0.63, "Vzz_axis": "at 62° to its shortest bond (to C)", "isotope": "14N", "quadrupole_coupling_size_MHz": 3.8, "highest_NQR_line_MHz": 3.45}, "N5": {"Vzz_1e21_V_per_m2": -8.82, "asymmetry": 0.26, "Vzz_axis": "at 58° to its shortest bond (to C)", "isotope": "14N", "quadrupole_coupling_size_MHz": 4.36, "highest_NQR_line_MHz": 3.55}, "H1": {"Vzz_1e21_V_per_m2": 3.09, "asymmetry": 0.12, "isotope": "2H", "quadrupole_coupling_size_MHz": 0.214, "highest_NQR_line_MHz": 0.166}, "H2": {"Vzz_1e21_V_per_m2": 2.88, "asymmetry": 0.06, "isotope": "2H", "quadrupole_coupling_size_MHz": 0.199, "highest_NQR_line_MHz": 0.152}, "H3": {"Vzz_1e21_V_per_m2": 2.78, "asymmetry": 0.09, "isotope": "2H", "quadrupole_coupling_size_MHz": 0.192, "highest_NQR_line_MHz": 0.148}, "H4": {"Vzz_1e21_V_per_m2": 2.84, "asymmetry": 0.09, "isotope": "2H", "quadrupole_coupling_size_MHz": 0.196, "highest_NQR_line_MHz": 0.151}, "H5": {"Vzz_1e21_V_per_m2": 3.11, "asymmetry": 0.13, "isotope": "2H", "quadrupole_coupling_size_MHz": 0.215, "highest_NQR_line_MHz": 0.168}, "H6": {"Vzz_1e21_V_per_m2": 3.24, "asymmetry": 0.11, "isotope": "2H", "quadrupole_coupling_size_MHz": 0.224, "highest_NQR_line_MHz": 0.174}, "H7": {"Vzz_1e21_V_per_m2": 2.84, "asymmetry": 0.08, "isotope": "2H", "quadrupole_coupling_size_MHz": 0.196, "highest_NQR_line_MHz": 0.151}, "H8": {"Vzz_1e21_V_per_m2": 3.33, "asymmetry": 0.13, "isotope": "2H", "quadrupole_coupling_size_MHz": 0.23, "highest_NQR_line_MHz": 0.18}, "H9": {"Vzz_1e21_V_per_m2": 2.79, "asymmetry": 0.04, "isotope": "2H", "quadrupole_coupling_size_MHz": 0.193, "highest_NQR_line_MHz": 0.146}, "H10": {"Vzz_1e21_V_per_m2": 2.86, "asymmetry": 0.05, "isotope": "2H", "quadrupole_coupling_size_MHz": 0.198, "highest_NQR_line_MHz": 0.151}, "H11": {"Vzz_1e21_V_per_m2": 2.83, "asymmetry": 0.04, "isotope": "2H", "quadrupole_coupling_size_MHz": 0.196, "highest_NQR_line_MHz": 0.149}, "H12": {"Vzz_1e21_V_per_m2": 2.78, "asymmetry": 0.09, "isotope": "2H", "quadrupole_coupling_size_MHz": 0.192, "highest_NQR_line_MHz": 0.148}}}, "structure": {"cell": {"a": 7.714, "b": 8.441, "c": 9.618, "alpha": 74.18, "beta": 70.87, "gamma": 87.4}, "sites": [["Pd", "1a", 0, 0, 0], ["C", "2i", 0.1734, 0.7389, 0.4507], ["C", "2i", 0.1925, 0.9791, 0.2237], ["C", "2i", 0.2117, 0.9062, 0.377], ["C", "2i", 0.2321, 0.5761, 0.1007], ["C", "2i", 0.2455, 0.4493, 0.223], ["C", "2i", 0.245, 0.7629, 0.6575], ["C", "2i", 0.2729, 0.0029, 0.4498], ["C", "2i", 0.2855, 0.9308, 0.5938], ["C", "2i", 0.3323, 0.1752, 0.9883], ["C", "2i", 0.3688, 0.7007, 0.0321], ["C", "2i", 0.486, 0.3032, 0.9109], ["C", "2i", 0.4884, 0.4336, 0.7845], ["O", "2i", 0.2246, 0.3331, 0.6004], ["N", "2i", 0.0563, 0.9248, 0.1939], ["N", "2i", 0.1926, 0.6674, 0.5867], ["N", "2i", 0.2229, 0.1518, 0.9152], ["N", "2i", 0.3218, 0.0968, 0.1323], ["N", "2i", 0.382, 0.4447, 0.2808], ["H", "2i", 0.0301, 0.1636, 0.7186], ["H", "2i", 0.1153, 0.5777, 0.0611], ["H", "2i", 0.1287, 0.6582, 0.3972], ["H", "2i", 0.1427, 0.3486, 0.2781], ["H", "2i", 0.1987, 0.4463, 0.6094], ["H", "2i", 0.2568, 0.2188, 0.8035], ["H", "2i", 0.2568, 0.7018, 0.7687], ["H", "2i", 0.2984, 0.3516, 0.4918], ["H", "2i", 0.3107, 0.1321, 0.3925], ["H", "2i", 0.3281, 1.0027, 0.6556], ["H", "2i", 0.3658, 0.8025, 0.9359], ["H", "2i", 0.3812, 0.4421, 0.7332]], "relaxed_in": "r²SCAN+rVV10", "starting_structure": "a measured one from the Crystallography Open Database"}, "ground_state": {"method": "r²SCAN+rVV10", "program": "dft", "energy_above_hull_meV_per_atom": 188, "magnetic_order": "none"}, "notes_on_the_results": {"notes": ["In 10²¹ V/m², Vzz comes out as −6.05 (asymmetry 0.97) at Pd. That isn't given as a value, since it's what is left of large parts that cancel, on which our codes have disagreed.", "By Löwdin's projections, N2's p orbital along the axis of Vzz holds 1.58 electrons, and the two across it 1.16 each on average; N4's p orbital along the axis of Vzz holds 1.61 electrons, and the two across it 1.22 each on average; N5's p orbital along the axis of Vzz holds 1.58 electrons, and the two across it 1.16 each on average. These counts move charge from anions to cations, so they compare only between sites with like neighbours, and to about 0.03 electron. In our tests such counts followed large changes of a gradient, but not always those of about 10%.", "Where the asymmetry is near 1, Vzz's sign and axis say little.", "The remaining notes are on the crystal's structure and ground state.", "In our tests on crystals of molecules, so narrow a gap in r²SCAN+rVV10 was typically 25 to 40% narrower than HSE06's."]}, "run_times": {"this_property": ["r²SCAN+rVV10 single point with electric field gradients (61 atoms, 80 k-points): 41 s on 16 vCPUs (Intel Xeon).", "r²SCAN+rVV10 single point (61 atoms, 80 k-points): 65 s on 16 vCPUs (AMD EPYC).", "Together these used 28 vCPU-minutes."]}}